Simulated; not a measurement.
{"formula": "BaZnF4", "space_group": "Cmc2_1", "property": "second-order optical susceptibility", "method": {"name": "r²SCAN perturbation theory to third order, for the electrons at low frequency with the ions held", "program": "The DFT code, with our own scripts for the figures over directions", "known_error": "In our tests on 17 crystals with gaps over 1.5 eV in r²SCAN, a main entry was typically 15% from the one measured with infrared light and at worst 3 times it, in NaNO₂, and small entries were far rougher."}, "notes": ["The response has local fields but no excitons, and keeps r²SCAN's own gap, which is about 5.4 eV on its k-mesh, though a mesh can miss the band edges.", "d is half of χ⁽²⁾, in Voigt's notation with x, y and z along a, b and c. Symmetry, and Kleinman's at low frequency, gives the entries that aren't listed, and all change sign in the inverted crystal.", "A powder's d is Kurtz and Perry's root mean square over orientations, which ignores phase matching. The largest d is a size, without its sign.", "Miller's ratio is the powder's d over the cube of the mean linear susceptibility.", "The remaining notes are on the crystal's structure and ground state.", "The gap of a halide in r²SCAN is typically 25 to 35% too narrow, by our tests."], "structure": {"cell": {"a": 4.212, "b": 14.497, "c": 5.823}, "sites": [["Ba", "4a", 0, 0.1463, 0], ["Zn", "4a", 0, 0.4122, 0.0375], ["F", "4a", 0, 0.0777, 0.5483], ["F", "4a", 0, 0.3012, 0.2394], ["F", "4a", 0, 0.3312, 0.767], ["F", "4a", 0, 0.4718, 0.3615]], "relaxed_in": "r²SCAN", "starting_structure": "a measured one from the Crystallography Open Database"}, "values": {"powder_d_pm_per_V": 0.05, "largest_d_with_pump_and_harmonic_polarised_alike_pm_per_V": 0.08, "light_polarised_for_that_d": "at θ = 54° from z and φ = 90° from x", "d_pm_per_V": {"d32": -0.07, "d31": -0.03, "d33": -0.01}, "refractive_indices_for_light_polarised": {"along a": 1.566, "along b": 1.534, "along c": 1.555}, "miller_ratio_pm_per_V": 0.019}, "measured": ["Measured: refractive index 1.5214 (at 589 nm, greatest principal value).", "Measured: refractive index 1.517 (at 530 nm, along c).", "Measured: refractive index 1.4967 (at 589 nm, least principal value).", "Measured: refractive index 1.517 (at 530 nm, middle principal value)."], "ground_state": {"method": "r²SCAN", "program": "dft", "energy_above_hull_meV_per_atom": 2, "magnetic_order": "none"}, "run_times": {"this_property": ["r²SCAN DFPT Raman tensors and χ⁽²⁾ with their ground state (12 atoms, 48 k-points, 144-point k-mesh for the density and further k-points of its own for the field's response): 28 s on 16 vCPUs (AMD EPYC)."]}}